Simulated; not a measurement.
{"formula": "InAl11O17", "space_group": "P6_3/mmc", "property": "Raman spectrum", "method": {"name": "harmonic modes at Γ, from force constants, Born charges and Raman tensors by perturbation theory in r²SCAN, with Placzek's formula for a powder's areas at 532 nm and 300 K, off resonance", "program": "The DFT code, with our own scripts for the modes, their symmetries and their areas", "known_error": "In our tests on 40 insulators, half of 110 measured Raman lines were met within 1.4%, and nine in ten within 7%; the line of largest area was the one that is measured strongest in 8 of 10 crystals (whose spectra we took from memory), and no efficiency was set against a measured one."}, "notes": ["Strongest means of largest area. Widths aren't calculated, and a narrow line may stand taller.", "Only a few kinds of bond are examined in naming a mode's motion, so it may also stretch others.", "The remaining notes are on the crystal's structure and ground state.", "The gap in r²SCAN is typically 20 to 30% too narrow, by our tests."], "caution": "Some of these results are doubtful; see the notes after them.", "values": {"lines_allowed_by_symmetry": 38, "strongest_line_cm-1": 256, "strongest_line_percent_of_area": 13, "strongest_line_efficiency_1e-9_per_cm_per_sr": 5.8, "total_efficiency_1e-9_per_cm_per_sr": 45, "lines": [{"frequency_cm-1": 40, "symmetry": "E2g", "area_percent_of_strongest": null, "kinetic_energy_and_motion": "In 99%"}, {"frequency_cm-1": 102, "symmetry": "E2g", "area_percent_of_strongest": 100, "kinetic_energy_and_motion": "Al 50%, O 49%"}, {"frequency_cm-1": 119, "symmetry": "E1g", "area_percent_of_strongest": 71, "kinetic_energy_and_motion": "Al 55%, O 45%"}, {"frequency_cm-1": 186, "symmetry": "E2g", "area_percent_of_strongest": 37, "kinetic_energy_and_motion": "O 86%"}, {"frequency_cm-1": 256, "symmetry": "A1g", "area_percent_of_strongest": 100, "kinetic_energy_and_motion": "Al 53%, O 47%"}, {"frequency_cm-1": 272, "symmetry": "E2g", "area_percent_of_strongest": "<1", "kinetic_energy_and_motion": "O 52%, Al 48%"}, {"frequency_cm-1": 272, "symmetry": "E1g", "area_percent_of_strongest": 7, "kinetic_energy_and_motion": "Al 52%, O 48%"}, {"frequency_cm-1": 300, "symmetry": "E2g", "area_percent_of_strongest": 1, "kinetic_energy_and_motion": "O 61%, Al 39%"}, {"frequency_cm-1": 303, "symmetry": "E1g", "area_percent_of_strongest": 53, "kinetic_energy_and_motion": "O 57%, Al 43%"}, {"frequency_cm-1": 315, "symmetry": "E1g", "area_percent_of_strongest": 2, "kinetic_energy_and_motion": "Al 54%, O 46%"}, {"frequency_cm-1": 320, "symmetry": "A1g", "area_percent_of_strongest": 58, "kinetic_energy_and_motion": "Al 54%, O 46%"}, {"frequency_cm-1": 325, "symmetry": "E2g", "area_percent_of_strongest": 26, "kinetic_energy_and_motion": "Al 58%, O 42%"}, {"frequency_cm-1": 334, "symmetry": "E1g", "area_percent_of_strongest": 2, "kinetic_energy_and_motion": "O 54%, Al 46%"}, {"frequency_cm-1": 334, "symmetry": "E2g", "area_percent_of_strongest": 3, "kinetic_energy_and_motion": "O 60%, Al 40%"}, {"frequency_cm-1": 359, "symmetry": "E1g", "area_percent_of_strongest": 10, "kinetic_energy_and_motion": "O 66%, Al 34%"}, {"frequency_cm-1": 359, "symmetry": "E2g", "area_percent_of_strongest": 18, "kinetic_energy_and_motion": "O 64%, Al 36%"}, {"frequency_cm-1": 418, "symmetry": "A1g", "area_percent_of_strongest": 20, "kinetic_energy_and_motion": "O 70%, Al 30%"}, {"frequency_cm-1": 469, "symmetry": "E2g", "area_percent_of_strongest": "<1", "kinetic_energy_and_motion": "O 84%, Al 16%"}, {"frequency_cm-1": 469, "symmetry": "E1g", "area_percent_of_strongest": 14, "kinetic_energy_and_motion": "O 84%, Al 16%"}, {"frequency_cm-1": 542, "symmetry": "E2g", "area_percent_of_strongest": 10, "kinetic_energy_and_motion": "O 52%, Al 48%"}, {"frequency_cm-1": 544, "symmetry": "E1g", "area_percent_of_strongest": 8, "kinetic_energy_and_motion": "O 53%, Al 47%"}, {"frequency_cm-1": 555, "symmetry": "A1g", "area_percent_of_strongest": 47, "kinetic_energy_and_motion": "O 62%, Al 38%"}, {"frequency_cm-1": 598, "symmetry": "A1g", "area_percent_of_strongest": 5, "kinetic_energy_and_motion": "Al 57%, O 43%"}, {"frequency_cm-1": 609, "symmetry": "E2g", "area_percent_of_strongest": "<1", "kinetic_energy_and_motion": "O 65%, Al 35%; stretches Al–O"}, {"frequency_cm-1": 609, "symmetry": "E1g", "area_percent_of_strongest": 2, "kinetic_energy_and_motion": "O 65%, Al 35%; stretches Al–O"}, {"frequency_cm-1": 626, "symmetry": "E1g", "area_percent_of_strongest": 31, "kinetic_energy_and_motion": "Al 54%, O 46%; stretches Al–O"}, {"frequency_cm-1": 627, "symmetry": "E2g", "area_percent_of_strongest": 4, "kinetic_energy_and_motion": "Al 53%, O 47%; stretches Al–O"}, {"frequency_cm-1": 636, "symmetry": "A1g", "area_percent_of_strongest": 23, "kinetic_energy_and_motion": "O 63%, Al 37%; stretches Al–O"}, {"frequency_cm-1": 666, "symmetry": "E2g", "area_percent_of_strongest": 3, "kinetic_energy_and_motion": "O 71%, Al 29%; stretches Al–O"}, {"frequency_cm-1": 666, "symmetry": "E1g", "area_percent_of_strongest": 10, "kinetic_energy_and_motion": "O 70%, Al 30%; stretches Al–O"}, {"frequency_cm-1": 703, "symmetry": "A1g", "area_percent_of_strongest": 1, "kinetic_energy_and_motion": "Al 66%, O 34%; stretches Al–O"}, {"frequency_cm-1": 719, "symmetry": "E1g", "area_percent_of_strongest": "<1", "kinetic_energy_and_motion": "O 82%, Al 18%; stretches Al–O"}, {"frequency_cm-1": 719, "symmetry": "E2g", "area_percent_of_strongest": 7, "kinetic_energy_and_motion": "O 82%, Al 18%; stretches Al–O"}, {"frequency_cm-1": 754, "symmetry": "E1g", "area_percent_of_strongest": 9, "kinetic_energy_and_motion": "O 84%, Al 16%; stretches Al–O"}, {"frequency_cm-1": 755, "symmetry": "E2g", "area_percent_of_strongest": 16, "kinetic_energy_and_motion": "O 84%, Al 16%; stretches Al–O"}, {"frequency_cm-1": 765, "symmetry": "A1g", "area_percent_of_strongest": 34, "kinetic_energy_and_motion": "O 76%, Al 24%; stretches Al–O"}, {"frequency_cm-1": 793, "symmetry": "A1g", "area_percent_of_strongest": 24, "kinetic_energy_and_motion": "O 85%; stretches Al–O"}, {"frequency_cm-1": 887, "symmetry": "A1g", "area_percent_of_strongest": 12, "kinetic_energy_and_motion": "O 72%, Al 28%; stretches Al–O"}], "optical_modes_by_where_symmetry_allows_them": {"Raman": "10A1g + 13E1g + 15E2g", "infrared": "12A2u + 15E1u", "neither Raman nor infrared": "3A1u + 3A2g + 12B1g + 3B1u + 3B2g + 11B2u + 14E2u"}, "mean_electronic_permittivity": 3.07}, "structure": {"cell": {"a": 5.597, "c": 22.855}, "sites": [["In", "2c", "1/3", "2/3", 0.25], ["Al", "2a", 0, 0, 0], ["Al", "4f", "1/3", "2/3", 0.5247], ["Al", "4f", "1/3", "2/3", 0.6752], ["Al", "12k", 0.1673, 0.3346, 0.1053], ["O", "2d", "1/3", "2/3", 0.75], ["O", "4e", 0, 0, 0.1396], ["O", "4f", "1/3", "2/3", 0.0548], ["O", "12k", 0.157, 0.314, 0.5491], ["O", "12k", 0.4985, 0.997, 0.1436]], "relaxed_in": "r²SCAN", "starting_structure": "a calculated one from the Materials Project"}, "ground_state": {"method": "r²SCAN", "program": "dft", "energy_above_hull_meV_per_atom": 38, "magnetic_order": "none"}, "notes_on_the_results": {"notes": ["Its lines under 50 cm⁻¹ aren't counted among the strongest, in the shares or in the efficiencies. They lie close to the laser's own line, and their areas go nearly as the inverse square of an unsure frequency. As calculated, and in percent of the strongest line above 50 cm⁻¹, the area is 2378 at 40 cm⁻¹.", "The line at 102 cm⁻¹ is 100% as strong as the strongest, so a small error could make them change places.", "In the vibration at 256 cm⁻¹, with the largest move of an atom taken as 0.1 Å, the first-order changes of length include −0.04 to +0.04 Å for Al–O (1.71 to 2.03 Å long, and changing most at 2.03).", "For the three strongest lines above 50 cm⁻¹, the sites with at least 15% of the kinetic energy are: Al4 (44%) and O5 (31%) in the A1g line at 256 cm⁻¹; Al4 (33%), O5 (23%) and Al3 (16%) in the E2g line at 102 cm⁻¹; Al4 (41%) and O5 (27%) in the E1g line at 119 cm⁻¹. An element's sites are numbered in the structure's order.", "A separate calculation of its harmonic spectrum, by frozen waves, found no imaginary mode at its own wavevectors."]}, "run_times": {"this_property": ["r²SCAN DFPT Γ-point phonons, permittivity and Born charges with their ground state (58 atoms, 16 k-points, further k-points of its own for the field's response): 2.4 min on 16 vCPUs (AMD EPYC).", "r²SCAN DFPT Raman tensors and χ⁽²⁾ with their ground state (58 atoms, 9 k-points, 25-point k-mesh for the density and further k-points of its own for the field's response): 2.2 min on 16 vCPUs (AMD EPYC).", "Together these used 74 vCPU-minutes."]}}